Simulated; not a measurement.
{"formula": "In2SeS2", "space_group": "P-3m1", "property": "band gap", "method": {"name": "HSE06, without phonons or spin–orbit coupling, but for the values that name the coupling", "program": "dft", "known_error": "In our tests on 150 semiconductors to which it gave 1 to 4 eV, HSE06 missed the measured gap by 0.3 eV on average, and was up to about 1 eV too narrow in ionic ones."}, "notes": ["HSE06's band edges were sought on its k-mesh, at points where the ground state's bands lie at or near their edges, and where its own levels pointed to a narrower gap. So a place that symmetry doesn't fix is usually taken from those bands, and is only rough.", "Coordinates of k are in the reciprocal axes of the conventional cell."], "caution": "The crystal's structure or ground state is in some doubt; see the notes after the results.", "structure": {"cell": {"a": 3.854, "c": 9.186}, "sites": [["In", "2d", "1/3", "2/3", 0.2049], ["Se", "1a", 0, 0, 0], ["S", "2d", "1/3", "2/3", 0.6649]], "relaxed_in": "r²SCAN+rVV10", "starting_structure": "a calculated one from the Alexandria database"}, "values": {"band_gap_eV": 1.05, "gap_type": "indirect", "valence_top_at": "near k = (0.12, 0.12, 0)", "conduction_bottom_at": "M", "least_direct_gap_eV": 1.48, "least_direct_gap_at": "M", "band_gap_with_spin_orbit_eV": 1.04}, "ground_state": {"method": "r²SCAN+rVV10", "program": "dft", "energy_above_hull_meV_per_atom": 35, "band_gap_eV": 0.65, "magnetic_order": "none"}, "notes_on_the_results": {"notes": ["The gap with spin–orbit coupling is HSE06's, less the 0.01 eV that the coupling takes from the gap in r²SCAN on this structure.", "The remaining notes are on the crystal's structure and ground state.", "The crystal's relaxation moved far from the starting structure.", "The crystal's relaxation began in space group C2/m with 10 atoms in the primitive cell, and ended within 0.03 Å of the higher symmetry of space group P-3m1."]}, "run_times": {"this_property": ["HSE06 single point with band energies (5 atoms, 144 k-points, bands at 5 k-points): 14 s on 16 vCPUs (AMD EPYC).", "r²SCAN single point, 2 runs (5 atoms): 6 s (72 k-points) and 8 s (400 k-points) on 4 vCPUs (AMD EPYC).", "r²SCAN single point with band energies, 4 runs (5 atoms, 243 k-points): from 6 s (bands at 26 k-points) to 8 s (bands at 140 k-points) on 4 vCPUs (AMD EPYC), summing to 27 s.", "r²SCAN+SOC single point with band energies (5 atoms, 144 k-points, with a search for the band edges over many further k-points): 5 s on 16 vCPUs (AMD EPYC).", "Together these used 7.8 vCPU-minutes.", "Of these, the runs added for a study of the band edges with spin–orbit coupling (methods run: r²SCAN, r²SCAN+SOC) used 4.1 vCPU-minutes.", "A calculation may also rest on runs that weren't added for it."]}}